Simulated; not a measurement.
{"formula": "Zr2Fe3Ru", "space_group": "P6_3/mmc", "property": "magnetic ground state among collinear orders", "method": {"name": "r²SCAN", "program": "dft", "known_error": "On metals of V to Ni other than oxides and halides in our tests, it told rightly whether a magnet has a net moment or is an antiferromagnet in 82 of 96, made strong magnets' net moments 14% too large on average, and gave moments to 13 of 22 that have no magnetic order. Its competing phases and elements may have used any of our builds. Put on one zero, their energies agreed within 0.13 meV per atom in nine of ten, but about one magnetic run in fifty ended in another state."}, "notes": ["The moments are spins alone, and a site's is that within a sphere whose radius is about 0.4 of its atom's shortest bond.", "Moments that are too large can reverse the polarisation's sign, as they do in iron.", "r²SCAN puts the magnetic metals Cr, Fe and Co too low in energy beside many of their compounds, so one that has been made can seem unstable, most of all where that element is among its competing phases.", "In our tests r²SCAN made most magnetic metals' net moments too large, a few by over half. A weak moment can be several times too large, and even a large one may not be real."], "caution": "Some of these results are doubtful; see the notes after them.", "values": {"magnetic_order": "ferrimagnetic", "kind_of_order_is_decided_in_this_method": true, "net_moment_μB_per_formula_unit": 6.2, "magnetisation_T": 0.78, "site_moments_μB": {"Zr": -0.55, "Fe": 2.64, "Ru": 0.53}, "spin_polarisation_at_fermi_level_percent": -16, "list_of_orders": [{"order": "parallel spins on Fe with Zr opposed", "energy_meV_per_magnetic_atom": 0}, {"order": "spins opposed in none of the Fe–Fe pairs at 2.47 Å, none at 2.56 Å and half at 4.46 Å", "energy_meV_per_magnetic_atom": 7.5}, {"order": "spins opposed in none of the Fe–Fe pairs at 2.47 Å, none at 2.56 Å and all at 4.46 Å", "energy_meV_per_magnetic_atom": 21}, {"order": "spins opposed in none of the Fe–Fe pairs at 2.47 Å, 2/3 at 2.56 Å and 2/3 at 4.46 Å", "energy_meV_per_magnetic_atom": 81}]}, "structure": {"cell": {"a": 5.028, "c": 8.423}, "sites": [["Zr", "4f", "1/3", "2/3", 0.0617], ["Fe", "6h", 0.8302, 0.6604, 0.25], ["Ru", "2a", 0, 0, 0]], "relaxed_in": "r²SCAN", "starting_structure": "a calculated one from the Alexandria database"}, "ground_state": {"method": "r²SCAN", "program": "dft", "energy_above_hull_meV_per_atom": 80}, "notes_on_the_results": {"notes": ["By their coarse meshes of k-points, the list's energies can be several meV off.", "The polarisation is averaged over about 0.1 eV, and is negative since it favours the minority spin.", "This is the lowest state found from 11 collinear starts. The list's distances and energies, per Fe, are from rougher runs with fewer k-points, on the structure relaxed from parallel spins. With the two compared states relaxed and with the full k-points, the best other state whose large spins aren't parallel lies 4.6 meV per Fe higher. The list leaves out further states, from +124 up."]}}